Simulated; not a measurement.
{"film": "amorphous Ga–Zn oxide (Ga:Zn = 5:1)", "defect": "one H in an oxygen vacancy", "method": "Plane-wave PAW DFT in VASP 6.6.1, with the potentials In_d, Ga_d_GW, Zn, O and H, at 450 eV, in a periodic amorphous cell of about 72 metal atoms, made self-consistent at the one k-point (¼, ¼, ¼). Each run begins with a rough one in PBEsol, which in a charged cell gives a BRMIX warning, as it starts from neutral atoms. Every run is a single point at a structure that r²SCAN relaxed in our DFT code, in a cell that a learned potential had quenched. A defect's structure is a minimum from a search about one site. It needn't be the lowest there, nor its charge the stable one. The cell has one defect for about 100 O, and a uniform background cancels any charge. Its O are matched to the perfect film's by the least movement, which also names any vacant site, and a distance from the defect is from the nearest of that site and its H. r²SCAN and LAK are meta-GGAs, and HSE06 is a screened hybrid. A hyperfine coupling, as ESR or ENDOR sees it, is between the cell's one unpaired electron and a nucleus, with the atoms at rest, scalar relativity and no spin–orbit coupling. It has an isotropic (Fermi contact) part and a dipolar one, and its principal values include both. The core's polarisation is included for O, and left out for the metals. The nuclear g-factors are 5.586 for ¹H, −0.758 for ¹⁷O, 1.231 for ¹¹⁵In, 1.344 for ⁶⁹Ga and 0.350 for ⁶⁷Zn, from PySCF's table. An atom's spin is that within its own sphere, so the atoms' spins add up to less than one, and H's small sphere holds only about 37% of a neutral H atom's. The spread is the share of the atoms over which the spin lies, by the participation ratio of their spins' sizes. The pattern's standard deviation is that in field of all the ESR lines together, resolved splittings included, from the couplings of all the cell's In, Ga and H, taken as those isotopes, over all directions, at a g of 2 and in a much greater field. It isn't one line's width, and where one nucleus gives most of it, ESR may see separate lines. In, Ga and Zn count as bonded to O within 2.65, 2.35 and 2.5 Å, and to H within 2.45, 2.2 and 2.25, and H to O within 1.3.", "film's_making": "The film is modelled by 8 cubic, periodic and stoichiometric cells of 174 atoms, with no surface and no hydrogen of their own. A learned potential cooled each from a melt, at 10 K/ps from 1,900 to 700 K, at no pressure. r²SCAN relaxed the cells to zero pressure, though a cube keeps a shear stress of about 1 GPa, and aged them: it put a vacancy (neutral, and +2) or a proton at each O, or a hydride beside each metal atom, relaxed, undid that and relaxed again, and kept any form that was over 0.04 eV lower with no O–O or metal–metal bond. A wider search can still find lower ones. A sputtered or ALD film isn't made so, and its structure may differ.", "known_errors": "Such a form is almost never the stable one, and many sites have none. Of about 2,100, 99% lay over the mean of the two neighbouring charges in HSE06, and a neutral H atom by 1.7 to 3.2 eV. In eight small radicals in r²SCAN, each element's largest principal values were on average within 3% of those of PySCF with all electrons. In another, whose spin lies in a p orbital of O, r²SCAN's isotropic part there was 50% too large, and HSE06's 4%. At a Zn with spin in its d shell, the core's term that is left out can exceed the isotropic coupling. In six defects' cells in r²SCAN, four k-points moved the largest isotropic coupling by at most 3%, though in three the gap closed, so a larger cell, which wasn't tried, might not hold the electron so. LAK's and HSE06's values are at r²SCAN's structure, and would differ at their own. No second code has repeated a film.", "lab_check": "Against the largest principal values at ten nuclei, of interstitial Zn in ZnSe, H in CaF₂, muonium in MgO and the radicals ZnH, GaO and InO, HSE06's median miss was 5%, with eight within 30%, which passes our bars of 15% and three quarters. r²SCAN's was 5%, and LAK's 6%. But the only Ga and In among them, in GaO and InO, were 46 and 68% too small in HSE06, 30 and 44% in r²SCAN, and 10 and 12% in LAK. We found no measured coupling of a vacancy, or in a film.", "series": "Hyperfine couplings: single H atoms in oxygen vacancies in amorphous Ga–Zn oxide (Ga:Zn = 5:1)", "cell": {"name": "cell 2, site 108", "atoms_with_no_defect": "Ga60 Zn12 O102", "side_Å": 12.89, "film's_density_g/cm³": 5.2}, "charge": "0", "hydrogen_is": "H on metal", "metals_about_the_vacant_site_in_the_perfect_film": "Ga3", "atoms_within_4_Å_of_the_defect_or_described_below,_by_their_numbers_in_this_cell,_xyz_in_Å": "the vacant site: 0.32 0.61 -0.35; H 173: 0.00 0.00 0.00; Ga 47: -1.14 1.14 -0.58; Ga 20: 0.90 0.13 1.53; Ga 8: 1.48 1.77 -1.08; O 157: 2.30 0.86 0.35; O 117: -0.76 -0.76 2.19; O 88: -2.09 1.32 1.03; O 125: -2.33 0.12 -1.63; O 153: 2.03 1.45 -2.77; O 104: 1.53 -1.39 -2.36; O 119: 1.10 1.78 2.40; O 123: 1.70 -1.36 2.31; O 74: -2.00 2.72 -1.01; O 107: 0.72 -3.09 0.65; O 85: 2.08 3.34 -0.34; Ga 15: -0.33 -2.55 2.09; Ga 35: -2.42 0.07 2.32; Ga 27: 1.40 -0.11 -3.58; Ga 51: 2.43 2.76 1.42; O 137: -0.38 0.31 -3.93; Ga 41: -1.72 -0.67 -3.18; Ga 38: 2.49 -2.75 1.15; O 133: 3.55 -1.70 0.02; Zn 65: 3.32 2.35 -3.76", "about_this_form": ["This form is a minimum in r²SCAN, but not in HSE06. Relaxing it in HSE06 in our DFT code led to another structure, with a move of 0.5 Å and a formation energy about 0.1 eV lower. All values here, HSE06's included, are at r²SCAN's structure."], "electrons": "one more than O²⁻, OH⁻, H⁻ and H₂ need", "energy_over_the_mean_of_the_two_neighbouring_charges'_forms_in_HSE06_in_dft,_which_is_positive_if_this_form_is_never_the_stable_one_eV": 0.8, "spin's_spread": {"r²SCAN": 0.043, "LAK": 0.043, "HSE06": 0.04}, "atom_with_the_most_spin_in_its_sphere": {"r²SCAN": "Ga 8", "LAK": "Ga 8", "HSE06": "Ga 8"}, "nuclei,_which_are_any_H_and_the_atoms_with_the_most_spin_or_contact_density": [{"nucleus": "¹H of atom 173", "neighbours_(and_how_many_O_each_metal_has)": "Ga at 1.71 Å (3 O), Ga at 1.78 Å (4 O); nearest O at 2.44 and 2.48 Å", "spin_in_s,_p_and_d": {"r²SCAN": "0.069 0.002 0.000", "LAK": "0.064 0.002 0.000", "HSE06": "0.066 0.001 0.000"}, "isotropic_coupling_MHz": {"r²SCAN": 273, "LAK": 254, "HSE06": 258}, "principal_values_MHz": {"r²SCAN": [267, 271, 282], "LAK": [247, 252, 263], "HSE06": [251, 256, 266]}}, {"nucleus": "⁶⁹Ga of atom 8", "neighbours": "O at 1.80, 1.83 and 1.89 Å; nearest metal Ga at 2.74 Å", "from_the_defect_Å": 1.8, "in_the_perfect_film": "O at 1.77, 1.84, 1.86 and 1.88 Å; nearest metal Ga at 2.70 Å", "moved_from_there_Å": 0.4, "spin_in_s,_p_and_d": {"r²SCAN": "0.077 0.106 0.010", "LAK": "0.080 0.108 0.010", "HSE06": "0.079 0.110 0.012"}, "isotropic_coupling_MHz": {"r²SCAN": 1472, "LAK": 1515, "HSE06": 1487}, "principal_values_MHz": {"r²SCAN": [1401, 1406, 1610], "LAK": [1439, 1443, 1662], "HSE06": [1414, 1418, 1629]}}, {"nucleus": "⁶⁹Ga of atom 47", "neighbours": "O at 1.86, 1.88 and 1.88 Å; H at 1.71 Å; nearest metal Ga at 2.74 Å", "from_the_defect_Å": 1.57, "in_the_perfect_film": "O at 1.79, 1.82, 1.83 and 1.83 Å; nearest metal Ga at 2.77 Å", "moved_from_there_Å": 0.29, "spin_in_s,_p_and_d": {"r²SCAN": "0.017 0.038 0.025", "LAK": "0.017 0.037 0.024", "HSE06": "0.019 0.042 0.025"}, "isotropic_coupling_MHz": {"r²SCAN": 329, "LAK": 310, "HSE06": 346}, "principal_values_MHz": {"r²SCAN": [293, 295, 400], "LAK": [271, 272, 385], "HSE06": [309, 310, 420]}}, {"nucleus": "¹⁷O of atom 74", "neighbours_(and_how_many_O_each_metal_has)": "Ga at 1.84 Å (4 O), Ga at 1.86 Å (3 O), Ga at 1.94 Å (5 O)", "from_the_defect_Å": 3.21, "in_the_perfect_film": "Ga at 1.82 Å (4 O), Ga at 1.85 Å (4 O), Ga at 1.97 Å (5 O)", "moved_from_there_Å": 0.03, "spin_in_s,_p_and_d": {"r²SCAN": "0.005 0.067 0.000", "LAK": "0.005 0.070 0.000", "HSE06": "0.005 0.063 0.000"}, "isotropic_coupling_MHz": {"r²SCAN": -39.6, "LAK": -42.8, "HSE06": -37.5}, "principal_values_MHz": {"r²SCAN": [-26.2, -26.3, -66.4], "LAK": [-29.5, -29.9, -69.1], "HSE06": [-24.7, -24.9, -62.9]}}, {"nucleus": "¹⁷O of atom 85", "neighbours_(and_how_many_O_each_metal_has)": "Ga at 1.83 Å (3 O), Ga at 1.89 Å (5 O), Zn at 1.92 Å (4 O)", "from_the_defect_Å": 3.25, "in_the_perfect_film": "Ga at 1.84 Å (4 O), Ga at 1.87 Å (4 O), Zn at 1.94 Å (4 O)", "moved_from_there_Å": 0.11, "spin_in_s,_p_and_d": {"r²SCAN": "0.002 0.051 0.000", "LAK": "0.003 0.054 0.000", "HSE06": "0.002 0.047 0.000"}, "isotropic_coupling_MHz": {"r²SCAN": -18.5, "HSE06": -16.1}, "principal_values_MHz": {"r²SCAN": [-7.8, -8.1, -39.5], "LAK": [-10.8, -11.3, -42.4], "HSE06": [-6.1, -6.3, -35.9]}}, {"nucleus": "⁶⁹Ga of atom 20", "neighbours": "O at 1.86, 1.88, 1.96 and 2.00 Å; H at 1.78 Å; nearest metal Ga at 3.00 Å", "from_the_defect_Å": 1.78, "in_the_perfect_film": "O at 1.86, 1.89, 1.91, 2.02 and 2.08 Å; nearest metal Ga at 2.90 Å", "moved_from_there_Å": 0.15, "spin_in_s,_p_and_d": {"r²SCAN": "0.017 0.025 0.008", "LAK": "0.016 0.024 0.008", "HSE06": "0.017 0.025 0.008"}, "isotropic_coupling_MHz": {"r²SCAN": 328, "LAK": 301, "HSE06": 311}, "principal_values_MHz": {"r²SCAN": [309, 311, 365], "LAK": [281, 284, 338], "HSE06": [292, 294, 348]}}, {"nucleus": "⁶⁷Zn of atom 65", "neighbours": "O at 1.86, 1.98, 2.03 and 2.08 Å; nearest metal Ga at 2.67 Å", "from_the_defect_Å": 4.87, "in_the_perfect_film": "O at 1.86, 1.98, 2.04 and 2.06 Å; nearest metal Ga at 2.68 Å", "moved_from_there_Å": 0.07, "spin_in_s,_p_and_d": {"r²SCAN": "0.003 0.003 0.002", "LAK": "0.003 0.003 0.002", "HSE06": "0.003 0.002 0.001"}, "isotropic_coupling_MHz": {"r²SCAN": 14.6, "LAK": 13.4, "HSE06": 12.7}, "principal_values_MHz": {"r²SCAN": [13.7, 14.1, 15.9], "LAK": [12.5, 12.9, 14.7], "HSE06": [11.9, 12.2, 13.9]}}], "ESR_pattern's_standard_deviation_mT": {"whole": {"r²SCAN": 62.0, "LAK": 63.3, "HSE06": 62.6}, "without_the_nucleus_that_adds_most": {"r²SCAN": 19.4, "LAK": 18.0, "HSE06": 19.3}}, "run_times": ["r²SCAN single point with spin, and hyperfine couplings, in VASP (174 atoms): 1,235 s on 16 vCPUs (Intel Xeon).", "LAK single point with spin, and hyperfine couplings, in VASP (174 atoms): 1,405 s on 16 vCPUs (Intel Xeon).", "HSE06 single point with spin, and hyperfine couplings, in VASP (174 atoms): 5,094 s on 32 vCPUs (AMD EPYC)."]}